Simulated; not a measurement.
{"material": "amorphous As₁₄Se₈₆", "family": "infrared chalcogenide glasses", "design": {"base": "Se", "second": "As", "second_percent": 14, "third": null, "third_percent": 0, "fourth": null, "fourth_percent": 0}, "nominal_atomic_percent": {"As": 14.0, "Se": 86.0}, "method": "A learned potential (a NEP) cooled 6 melts of about 100 atoms (starting temperature 1200 K) at 0.7 K/ps, under 0.3 GPa, and another, PET-MAD, annealed them. r²SCAN+rVV10 then relaxed each glass's atoms and volume at 0 K. The melts were cooled under a load, which was chosen to bring six trial glasses near their measured densities. So fast a quench leaves more disorder than a real glass has, and the composition may really crystallise or unmix. VASP then calculated the cells in r²SCAN+rVV10 at one k-point, without spin. A cell counts as relaxed if no force is over 0.15 eV/Å. A learned potential proposes how the ions follow a strain or a field, and directions in which it slides are pinned. That can leave one cell's modulus a fifth too high. The moduli are Voigt's averages, an upper bound. Neighbours are counted within 0.4 Å of the sum of their covalent radii but not across four-membered rings, and their means are over the atoms. The mean bond length averages each kind of bond's median. The formation energy is from the elements' crystals and molecules, whose runs had their own cutoff and k-meshes, with no correction. The electrons' responses are plain r²SCAN's. The spectrum is of independent electrons on a finer mesh, with the empty bands raised by HSE06's shift. Tauc's line is fitted where α is 100,000 to 400,000 per cm. The index is at 1550 nm, from that spectrum alone. The index leaves out the defects' absorption, below the Tauc gap or under 0.25 eV in r²SCAN. A nearly gapless cell's index can be a fifth from the others'.", "check_against_measurements": {"summary": "Against measurements on chalcogenide films and glasses, this method's mean error, and its root-mean-square error in a change, were: density 3% low and 4% (32 cases, and 1 with no value); Young's modulus 14% low and 20% (32 cases); index 7% high and 11% (18 cases); dielectric constant κ 4% high and 24% (8 cases, and 2 with no value); Tauc gap 22% low and 29% (27 cases). Over amorphous materials of all sorts, they were 1% high and 2% for 50 bond lengths, and 1% high and 13% for 53 coordination numbers. Between like materials the Tauc gap did no better than predicting no change. There were too few cases to judge dielectric constant κ. No formation energy or thermal conductivity was compared.", "properties": {"density": {"bar": "met", "least_change_taken_as_resolved": "10%"}, "Young's modulus": {"bar": "missed, with an error in a change of 20%, against a bar of 13% and 44% for predicting no change", "least_change_taken_as_resolved": "22%"}, "refractive index": {"bar": "missed, with an error in a change of 11%, against a bar of 3.5% and 22% for predicting no change", "least_change_taken_as_resolved": "13%"}, "mean bond length": {"bar": "missed, with an error in a change of 2.7% among films, against a bar of 2% and 22% for predicting no change", "least_change_taken_as_resolved": "4%"}, "mean coordination number": {"bar": "missed, with an error in a change of 13% (15% among films), against a bar of 10% and 69% for predicting no change", "least_change_taken_as_resolved": "17%"}}, "failed": {"Tauc gap, between like materials": "an error in a change of 29%, against a bar of 9% and 24% for predicting no change"}}, "remarks": ["Tauc's line is fitted to the cells' mean r²SCAN spectrum of independent electrons, raised by that much, where α is 100,000 to 400,000 cm⁻¹."], "density_g_per_cm3": {"mean": 4.186, "standard_error": 0.03, "cells": 6}, "youngs_modulus_gpa": {"mean": 11.118, "standard_error": 0.856, "cells": 5}, "refractive_index": {"mean": 2.676, "standard_error": 0.024, "cells": 4}, "static_dielectric_constant": {"mean": 10.064, "standard_error": 1.349, "cells": 3}, "tauc_gap_ev": {"mean": 1.481, "standard_error": 0.033, "cells": 4}, "mean_coordination": {"mean": 2.143, "standard_error": 0.003, "cells": 6}, "mean_bond_length_angstrom": {"mean": 2.383, "standard_error": 0.001, "cells": 6}, "formation_energy_ev_per_atom": {"mean": 0.051, "standard_error": 0.001, "cells": 6}, "reuss_lower_bound_on_youngs_modulus_gpa": 9.955, "neighbours": {"As": {"Se": {"number": 3.012, "median_distance_angstrom": 2.426}}, "Se": {"As": {"number": 0.49, "median_distance_angstrom": 2.426}, "Se": {"number": 1.512, "median_distance_angstrom": 2.356}}}, "spectrum": {"note": "Near and below the gap it includes the defect states that so fast a quench leaves.", "photon_energy_ev": [0.5, 1.0, 1.5, 2.0, 2.5, 3.0, 3.5, 4.0, 4.5], "epsilon_2": [0.0, 0.0, 0.224, 1.49, 4.385, 6.519, 7.758, 8.476, 8.141]}, "notes_on_the_results": {"remarks": ["Cell 2 gave no response to a field. The electrons didn't reach self-consistency.", "Cell 4 gave no elastic constants. They came out unstable, which this method's noise can cause.", "HSE06's highest filled and lowest empty levels at Γ, which may be a defect's, lie 1.18, 1.58, 1.81, 1.46 eV apart in the cells. It puts the six levels on each side of the gap 0.57 eV further apart, on average, than r²SCAN does.", "The cells' own indices are 2.632, 2.737, 2.642, 2.692, and those cells' mean density is 4.180 g/cm³."]}, "run_times": ["melt and quench on a learned NEP in LAMMPS, and an anneal on PET-MAD-S 1.6, 6 runs (100 atoms): 725 to 1,108 s each on 4 vCPUs (AMD EPYC, Intel Xeon).", "r²SCAN+rVV10 relaxation in VASP, 6 runs (100 atoms): 564 to 3,057 s each on 16 vCPUs (AMD EPYC, Intel Xeon).", "r²SCAN response to a field in VASP, 3 runs (100 atoms): 1,364 to 3,310 s each on 16 vCPUs (AMD EPYC, Intel Xeon).", "r²SCAN+rVV10 force constants in VASP, 3 runs (100 atoms): 422 to 781 s each on 16 vCPUs (AMD EPYC, Intel Xeon).", "r²SCAN+rVV10 elastic constants in VASP, 5 runs (100 atoms): 684 to 1,525 s each on 16 vCPUs (AMD EPYC, Intel Xeon).", "HSE06 levels in VASP, 4 runs (100 atoms): 198 to 472 s each on 16 vCPUs (AMD EPYC, Intel Xeon).", "r²SCAN optical spectrum in VASP, 4 runs (100 atoms): 577 to 844 s each on 16 vCPUs (AMD EPYC, Intel Xeon).", "r²SCAN response to a field in VASP, with no result: 3,125 s on 16 vCPUs (Intel Xeon).", "r²SCAN+rVV10 elastic constants in VASP, with no result: 1,231 s on 16 vCPUs (AMD EPYC)."]}